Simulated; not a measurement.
{"formula": "KMo(BO3)2", "space_group": "R-3", "property": "relaxed structure and formation energy", "method": {"name": "r²SCAN+U (U = 2.7 eV on Mo)", "program": "dft", "known_error": "On oxides and halides with a U in our tests, it missed measured formation enthalpies by 0.03 eV per atom and volumes by 1% on average. Its competing phases and elements may have used any of our builds. Put on one zero, their energies agreed within 0.13 meV per atom in nine of ten, but about one magnetic run in fifty ended in another state."}, "notes": ["A learned potential took the relaxation's first steps, and DFT finished it. No distortion of lower symmetry was looked for, except any that an order of spins or orbitals brings, so the crystal may be unstable against one.", "The hull is built from a list of measured and predicted phases of these elements, in the same method. Most of those were relaxed by a learned potential and then loosely by DFT, which in a few left the potential's cell as it was.", "The energies of the metals with a U, and of O₂, F₂ and Cl₂, each have a shift that is fitted to measured formation enthalpies.", "The formation energy is relative to bcc K, Mo's fitted energy, α-rhombohedral B and O₂'s fitted energy.", "Our list of phases has no other structure of this formula, so none was compared.", "Its gap is called direct or indirect in the zone of the magnetic cell, which is twice as large as the crystal's primitive cell and folds its bands.", "The gap in r²SCAN+U may be too narrow, but a U on Mo or W can also open a gap in a crystal that is really a metal.", "r²SCAN+U can choose the wrong magnetic order, or give one to a crystal that really has none.", "A U can give moments to a compound with one d electron that really has none, as it does the metal SrVO₃, and VO₂, whose ions really pair."], "caution": "Some of these results are doubtful; see the notes after them.", "structure": {"cell": {"a": 5.073, "c": 16.702}, "sites": [["K", "3a", 0, 0, 0], ["Mo", "3b", 0, 0, 0.5], ["B", "6c", 0, 0, 0.2314], ["O", "18f", 0.0268, 0.4674, 0.9006]], "relaxed_in": "r²SCAN+U (U = 2.7 eV on Mo)", "before_relaxation": {"source": "a calculated one from the Alexandria database", "space_group": "R-3", "cell": {"a": 5.127, "c": 17.388}, "sites": [["K", "3a", 0, 0, 0], ["Mo", "3b", 0, 0, 0.5], ["B", "6c", 0, 0, 0.2297], ["O", "18f", 0.0281, 0.4668, 0.8993]]}}, "values": {"formation_energy_eV_per_atom": -2.365, "energy_above_hull_meV_per_atom": 71, "band_gap_eV": 1.28, "gap_is_direct": false, "least_direct_gap_eV": 1.49, "density_g_per_cm3": 3.38, "volume_Å3_per_atom": 12.41, "magnetic_order": "antiferromagnetic", "kind_of_order_is_decided_in_this_method": true, "net_moment_μB_per_formula_unit": 0.0, "dimensions_of_bonding": 3, "is_polar": false, "nearest_neighbours_Å": {"B–O": 1.37, "Mo–O": 1.95, "K–O": 2.84}, "neighbours": {"K": "12 O (6 at 2.84 and 6 at 3.23 Å)", "Mo": "6 O at 1.95 Å [MoO₆ octahedron]", "B": "3 O at 1.37 Å", "O": "1 B at 1.37 Å, 1 Mo at 1.95 Å (B–O–Mo 139°) and 2 K at 2.84 and 3.23 Å"}, "shortest_distances_of_other_pairs_Å": {"K–B": 3.39}, "lowest_mixture_of_other_formulas": [{"formula": "K5B19O31", "space_group": "C2/c", "share_of_atoms": 0.579, "formation_energy_eV_per_atom": -2.68, "structure_is_from": "the Materials Project"}, {"formula": "K2Mo2O7", "space_group": "P-1", "share_of_atoms": 0.251, "formation_energy_eV_per_atom": -2.135, "structure_is_from": "the Materials Project"}, {"formula": "MoO2", "space_group": "P4_2/mnm", "share_of_atoms": 0.145, "formation_energy_eV_per_atom": -2.052, "structure_is_from": "the Materials Project"}, {"formula": "K2Mo7O20", "space_group": "Pbcm", "share_of_atoms": 0.025, "formation_energy_eV_per_atom": -2.032, "structure_is_from": "the Materials Project"}], "energy_above_that_mixture_meV_per_atom": 71}, "notes_on_the_results": {"notes": ["Through its 6 O, Mo shares corners with 6 B. Through its 3 O, B shares corners with 3 Mo. That count leaves out K.", "Occupations of the d shells' natural orbitals, out of 1 for each spin, with U = 2.7 eV on Mo: Mo, majority 0.97, 0.39 × 2, 0.32, 0.31 and minority 0.36 × 2, 0.28 × 2, 0.19.", "The electrons with a U may settle in several states, and this is the lowest that a search found in this cell."]}, "run_times": {"relaxation_and_ground_state": ["The learned potential PET-MAD, first guess at the structure, which DFT may not use (10 atoms): 10 s on 4 vCPUs (AMD EPYC).", "r²SCAN+U single point, 8 runs: from 6 s (10 atoms, 4×4×4 k-mesh, light settings) to 23 s (10 atoms, 320 k-points, spin-polarised) on 4 vCPUs (Intel Xeon), summing to 1.8 min.", "r²SCAN+U single point, 5 runs (spin-polarised): from 7 s (20 atoms, 32 k-points, light settings) to 38 s (20 atoms, 200 k-points) on 16 vCPUs, summing to 70 s.", "r²SCAN+U search for the lowest filling of the orbitals, 2 runs (spin-polarised, light settings): 19 s (20 atoms, 18 k-points) and 62 s (10 atoms, 25 k-points) on 4 vCPUs (Intel Xeon).", "r²SCAN+U relaxation (10 atoms, 81 k-points, spin-polarised, 7 steps): 9 s on 16 vCPUs (Intel Xeon).", "r²SCAN+U single point with band energies, 3 runs (20 atoms, 200 k-points, spin-polarised): from 20 s (bands at 73 k-points) to 47 s (bands at 139 k-points) on 16 vCPUs, summing to 97 s.", "Together these used 60 vCPU-minutes."]}}